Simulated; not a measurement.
{"formula": "Ba4SrFe3O12", "space_group": "Im-3m", "property": "magnetocrystalline anisotropy and orbital moments", "method": {"name": "r²SCAN with spin–orbit coupling, by second variation with a local stand-in for r²SCAN's exchange–correlation kernel in the spins' response", "program": "dft", "known_error": "On 20 ferromagnetic metals in our tests, given their measured structures and orders, it had the measured easy direction for 15 and the anisotropy constant within a factor of two for 10, but another order can reverse its sign."}, "notes": ["The finest k-mesh has 216 points, with 153 empty bands and a smearing of 0.1 eV.", "By its cubic symmetry the crystal has no anisotropy of second order.", "An element's sites are numbered as they come in the structure.", "The remaining notes are on the crystal's structure and ground state.", "r²SCAN+U can choose the wrong magnetic order, or give one to a crystal that really has none."], "caution": "The crystal's structure or ground state is in some doubt; see the notes after the results.", "structure": {"cell": {"a": 8.183}, "sites": [["Ba", "8c", 0.25, 0.25, 0.25], ["Sr", "2a", 0, 0, 0], ["Fe", "6b", 0, 0.5, 0.5], ["O", "12d", 0.25, 0, 0.5], ["O", "12e", 0.2832, 0, 0]], "relaxed_in": "r²SCAN+U (U = 2.5 eV on Fe)", "starting_structure": "a calculated one from the Alexandria database"}, "values": {"anisotropy_constant_MJ_per_m3": null}, "ground_state": {"method": "r²SCAN+U", "program": "dft", "energy_above_hull_meV_per_atom": 93, "magnetic_order": "ferromagnetic"}, "notes_on_the_results": {"notes": ["None of the figures below is given as a value, since it is an oxide or a halide that comes out as a metal, which is often false and then spoils the anisotropy.", "Spin–orbit coupling is added to the collinear state by second variation. In r²SCAN the spin moments within atomic spheres are Fe 2.78, O1 0.05, O2 0.13 μB. This calculation leaves out the U, so its moments and gap differ from the ground state's. The net spin moment gives μ₀M = 0.46 T.", "Orbital moments within atomic spheres, in second variation, with the spins along a, and positive where parallel to the atom's spin: Fe 0.008 μB.", "The remaining notes are on the crystal's structure and ground state.", "The crystal comes out as a metal with its U, which suits insulators: a U favours moments, and an order of charges or orbitals that would open a gap can be missed."]}, "run_times": {"this_property": ["r²SCAN single point with force-theorem magnetic anisotropy (20 atoms, 6×6×6 k-mesh, spin-polarised): 19 s on 16 vCPUs (AMD EPYC)."]}}